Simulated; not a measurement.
{"formula": "Y2RhIr3Ga4", "space_group": "P-4m2", "property": "orbital make-up of the electronic states", "method": {"name": "r²SCAN, with Löwdin's projections of the states", "program": "our DFT code", "known_error": "In our tests on 61 crystals, our DFT code and VASP agreed within 0.05 eV on a centre and 1 point on a share nine times in ten, but another choice of orbitals often changes a share by 10 to 60% of itself, and typically moves a centre by 0.1 eV, or by 0.3 for an early metal's d and 0.7 for a metal's p."}, "notes": ["Our DFT code projects the states on free atoms' orbitals, made orthogonal by Löwdin's method, and our own script averages over energy, so counts and shares are approximate.", "A shell's centre is the mean energy of the middle 80% of its filled states, over all its element's atoms, and its marks are the means around their 10% and 90% points. Its count includes its share of the bonds, so a formally empty shell has one too.", "Energies are from the Fermi level, and states are counted down to −12 eV, or −17 for Y 4d, Ga 4s and Ga 4p. A shell may have gaps between its marks, so its centre is a mean and needn't be a level. Weight in a distant band can pull a mark far out, and the centre too.", "Densities of states are of both spins, and are converged to about 5%, except beside narrow peaks and in dips. Those at the Fermi level are averaged over about 0.1 eV, so beside a steep edge they take in its tail.", "The rest of the states lies in shells that aren't named, such as most elements' outer s, or in no orbital, as between the atoms. Most metals' empty p shells aren't projected on, so their neighbours' counts and shares take in part of that weight.", "The d shell of Y is wide enough to take in part of the neighbours' states, so its weight in the filled states and at the Fermi level can be too high.", "These states are calculated without spin–orbit coupling, which would split Ir 5d."], "values": {"filled_shells": {"Y 4d": {"electrons_per_atom": 1.8, "centre_eV": -2.9, "lower_mark_eV": -7.0, "upper_mark_eV": -0.4}, "Rh 4d": {"electrons_per_atom": 8.4, "centre_eV": -2.52, "lower_mark_eV": -4.5, "upper_mark_eV": -1.2}, "Ir 5d": {"electrons_per_atom": 8.1, "centre_eV": -2.71, "lower_mark_eV": -4.7, "upper_mark_eV": -1.3}, "Ga 4s": {"electrons_per_atom": 1.1, "centre_eV": -7.23, "lower_mark_eV": -9.2, "upper_mark_eV": -2.9}, "Ga 4p": {"electrons_per_atom": 2.2, "centre_eV": -3.55, "lower_mark_eV": -6.7, "upper_mark_eV": -0.7}}, "states_at_the_fermi_level_per_eV_per_atom": 0.43, "mean_states_per_eV_per_atom_in_ranges_from_the_fermi_level": {"−1.5 to 0 eV": 0.52, "−0.3 to 0 eV": 0.45, "0 to 0.3 eV": 0.44, "0 to 1.5 eV": 0.51}, "shares_at_the_fermi_level_percent": {"Ga 4p": 31, "Ir 5d": 28, "Y 4d": 24, "Rh 4d": 6, "Ga 4s": 4, "the rest": 8}, "states_at_the_fermi_level_per_eV_per_atom_of_its_element": {"Y 4d": 0.52, "Rh 4d": 0.24, "Ir 5d": 0.4, "Ga 4s": 0.048, "Ga 4p": 0.33}}, "structure": {"cell": {"a": 4.223, "c": 10.036}, "sites": [["Y", "2g", 0, 0.5, 0.2366], ["Rh", "1a", 0, 0, 0], ["Ir", "1b", 0.5, 0.5, 0], ["Ir", "2g", 0, 0.5, 0.6325], ["Ga", "1c", 0.5, 0.5, 0.5], ["Ga", "1d", 0, 0, 0.5], ["Ga", "2g", 0, 0.5, 0.8746]], "relaxed_in": "r²SCAN", "starting_structure": "a calculated one from the Alexandria database"}, "ground_state": {"method": "r²SCAN", "program": "our DFT code", "energy_above_hull_meV_per_atom": 9, "magnetic_order": "none"}, "notes_on_the_results": {"notes": ["Within 1.5 eV of the Fermi level the density of states, per eV and atom and averaged over about 0.1 eV, is highest (1.07) at the lower end of that range. Within 1.5 eV of the Fermi level it is lowest (0.35) at −0.60 eV."]}, "run_times": {"this_property": ["Our DFT code, r²SCAN single point with density of states (10 atoms, 324 k-points, 1,792-point k-mesh for the density of states): 30 s on 16 vCPUs (AMD EPYC)."]}}